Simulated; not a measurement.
{"formula": "BaPd2As2", "space_group": "I4/mmm", "property": "sound speeds, the Debye temperature, and rough estimates of the thermal conductivity", "method": {"name": "Christoffel's equation for sound, starting from the crystal as relaxed in revPBE", "program": "dft", "run_in": "revPBE", "by_quantity": ["Debye temperature, longitudinal speed of sound, transverse speed of sound: revPBE, from the elastic constants"], "in_general": "The elastic constants, from strained cells in the ground state's own method, give the speeds and the Debye temperature. Cahill's model gives the conductivity of a glass, and Slack's formula a rough one for the crystal, with no scattering calculated and the anharmonicity guessed from Poisson's ratio. In our test on 51 measured crystals, with r²SCAN's elastic constants, Slack's was typically off by a factor of 2.6, either way. The ground state's own program gives the stresses. Our own scripts fit the elastic constants to them, and apply the published formulas."}, "caution": "Some of these results are doubtful; see the notes after them.", "structure": {"cell": {"a": 4.564, "c": 10.666}, "sites": [["Ba", "2a", 0, 0, 0], ["Pd", "4d", 0, 0.5, 0.25], ["As", "4e", 0, 0, 0.3682]], "relaxed_in": "revPBE", "starting_structure": "a calculated one from the Materials Project"}, "values": {"longitudinal_sound_speed_of_a_polycrystal_in_km/s": 3.66, "shear_sound_speed_of_a_polycrystal_in_km/s": 2.03, "Debye_mean_of_the_sound_speeds_in_km/s": 2.24, "highest_sound_speed_in_any_direction_in_km/s": 4.04, "lowest_sound_speed_in_any_direction_in_km/s": 1.64, "acoustic_impedance_of_a_polycrystal_in_MRayl": 27.4, "Debye_temperature_from_the_elastic_constants_in_K": 237, "least_lattice_thermal_conductivity_at_300_K_by_Cahill's_model_in_W/(m_K)": 0.52, "lattice_thermal_conductivity_at_300_K_by_Slack's_formula_in_W/(m_K)": null}, "notes_on_the_results": {"notes": ["Sound, from the elastic constants by the DFT code's revPBE: in a polycrystal 3.66 km/s lengthwise and 2.03 in shear, from a bulk modulus of 59.3 GPa, a shear modulus of 30.8 GPa and a density of 7.47 g/cm³. Its acoustic impedance is 27.4 MRayl.", "The three waves' speeds in km/s are 4.04, 2.23 and 1.71 along a; 3.08, 2.23 and 2.23 along c. Over all directions they range from 1.64 to 4.04.", "Debye temperature: 237 K, from a mean speed of 2.24 km/s, which is over the single crystal's directions and weights the slowest waves most.", "Cahill's model gives 0.52 W/(m K) at 300 K for the conductivity that its lattice would have as a glass, which is roughly the least that it could have.", "In revPBE it is a metal, whose electrons carry and scatter heat, so Slack's estimate is left out.", "A strain moves atoms by up to 0.14 Å, so a constant may depend on the strain's size."]}, "run_times": {"this_calculation": ["revPBE relaxation in a fixed cell for the elastic constants, 11 runs (5 atoms, 15×15×15 k-mesh): from 11 s (3 steps) to 4.2 min (12 steps) on 16 vCPUs, summing to 15 min.", "revPBE single point for the elastic constants (5 atoms, 15×15×15 k-mesh): 24 s on 4 vCPUs (Intel Xeon).", "Together these used 4.1 vCPU-hours."]}}